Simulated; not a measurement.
{"series": "recombinative desorption, as the crystal changes (reaction: CH₃* + H* → CH₄(g); face: (0001)-2×2 with N adatoms; cover of the other sites: H; site: an adatom and the nearest rest atom)", "what_changes": "the crystal", "about": "These values are gathered from the members' own records, and the series may have further members that aren't given here. A pair of members is compared in the methods that have both. The methods disagree on it if two put it in opposite orders, each by more than any stated margin, and it's otherwise too close to tell if one is within that margin. Signs are counted likewise. A percentage is null where the mean size is within the margin. Agreement between methods doesn't show that they're right.", "quantities": [{"quantity": "the barrier from the lowest earlier minimum on the surface to the saddle, in eV", "methods_and_checks": ["Plane-wave PAW DFT on slabs in the DFT code, with no zero-point terms. A learned potential proposed the structures, r²SCAN+rVV10 converged them, and any other method is a single point on those. This sort of step missed our check against measurements. Against 6 measured barriers to the desorption of H₂ from Si, Ge and diamond, and of HCl and HBr from Ge, with zero-point terms added and the lowest of our mechanisms for each, r²SCAN+rVV10 was off by 0.33 eV on average (15% of their mean size), and too high in 4. On the same structures the error was 0.34 eV (15%) in HSE06-D3(BJ), 0.43 eV (19%) in rev-vdW-DF2, 0.49 eV (21%) in RPBE. Of 8 differences over 0.3 eV between those cases, r²SCAN+rVV10 had the right sign in 8, and was off by 0.63 eV (39%) on average. Most of the references rest on desorption peaks with an assumed prefactor, and are uncertain by about 15%. The largest misses, on diamond, are each for one mechanism. RPBE has no dispersion term, so can put a state that dispersion binds, as it does a large adsorbed molecule, far too high. The methods' agreement is therefore also counted without it."], "members": [{"member": "GaN, at an adatom and the nearest rest atom (N–CH₃ and Ga–H)", "note": "Its own record lists a doubt.", "r²SCAN+rVV10": 3.77, "HSE06-D3(BJ)": 4.06, "rev-vdW-DF2": 3.84, "RPBE": 3.7}, {"member": "InN, at an adatom and the nearest rest atom (N–CH₃ and In–H)", "note": "Its own record lists a doubt.", "r²SCAN+rVV10": 3.91, "HSE06-D3(BJ)": 4.28, "rev-vdW-DF2": 3.7, "RPBE": 3.83}], "agreement": {"margin": 0.03, "all methods but RPBE": {"on_each_member's_sign": {"agree": 2, "disagree": 0}, "on_each_pair's_order": {"agree": 0, "disagree": 1}}, "all methods": {"on_each_member's_sign": {"agree": 2, "disagree": 0}, "on_each_pair's_order": {"agree": 0, "disagree": 1}}, "HSE06-D3(BJ) against r²SCAN+rVV10": {"on_each_member's_sign": {"agree": 2, "disagree": 0}, "on_each_pair's_order": {"agree": 1, "disagree": 0}, "mean_difference": 0.33, "mean_absolute_difference_as_percent_of_the_mean_size": 8.6, "mean_absolute_difference_in_changes_between_members_as_percent_of_their_mean_size": 57.1}, "rev-vdW-DF2 against r²SCAN+rVV10": {"on_each_member's_sign": {"agree": 2, "disagree": 0}, "on_each_pair's_order": {"agree": 0, "disagree": 1}, "mean_difference": -0.07, "mean_absolute_difference_as_percent_of_the_mean_size": 3.6, "mean_absolute_difference_in_changes_between_members_as_percent_of_their_mean_size": 200.0}, "RPBE against r²SCAN+rVV10": {"on_each_member's_sign": {"agree": 2, "disagree": 0}, "on_each_pair's_order": {"agree": 1, "disagree": 0}, "mean_difference": -0.075, "mean_absolute_difference_as_percent_of_the_mean_size": 2.0, "mean_absolute_difference_in_changes_between_members_as_percent_of_their_mean_size": 7.1}}}, {"quantity": "the largest rise on the whole way from the reactants to the products, any desorption included, in eV", "methods_and_checks": ["Plane-wave PAW DFT on slabs in the DFT code, with no zero-point terms. A learned potential proposed the structures, r²SCAN+rVV10 converged them, and any other method is a single point on those. This sort of step missed our check against measurements. Against 6 measured barriers to the desorption of H₂ from Si, Ge and diamond, and of HCl and HBr from Ge, with zero-point terms added and the lowest of our mechanisms for each, r²SCAN+rVV10 was off by 0.33 eV on average (15% of their mean size), and too high in 4. On the same structures the error was 0.34 eV (15%) in HSE06-D3(BJ), 0.43 eV (19%) in rev-vdW-DF2, 0.49 eV (21%) in RPBE. Of 8 differences over 0.3 eV between those cases, r²SCAN+rVV10 had the right sign in 8, and was off by 0.63 eV (39%) on average. Most of the references rest on desorption peaks with an assumed prefactor, and are uncertain by about 15%. The largest misses, on diamond, are each for one mechanism. RPBE has no dispersion term, so can put a state that dispersion binds, as it does a large adsorbed molecule, far too high. The methods' agreement is therefore also counted without it."], "members": [{"member": "GaN, at an adatom and the nearest rest atom (N–CH₃ and Ga–H)", "note": "Its own record lists a doubt.", "r²SCAN+rVV10": 3.77, "HSE06-D3(BJ)": 4.06, "rev-vdW-DF2": 3.84, "RPBE": 3.7}, {"member": "InN, at an adatom and the nearest rest atom (N–CH₃ and In–H)", "note": "Its own record lists a doubt.", "r²SCAN+rVV10": 3.91, "HSE06-D3(BJ)": 4.28, "rev-vdW-DF2": 3.7, "RPBE": 3.83}], "agreement": {"margin": 0.03, "all methods but RPBE": {"on_each_member's_sign": {"agree": 2, "disagree": 0}, "on_each_pair's_order": {"agree": 0, "disagree": 1}}, "all methods": {"on_each_member's_sign": {"agree": 2, "disagree": 0}, "on_each_pair's_order": {"agree": 0, "disagree": 1}}, "HSE06-D3(BJ) against r²SCAN+rVV10": {"on_each_member's_sign": {"agree": 2, "disagree": 0}, "on_each_pair's_order": {"agree": 1, "disagree": 0}, "mean_difference": 0.33, "mean_absolute_difference_as_percent_of_the_mean_size": 8.6, "mean_absolute_difference_in_changes_between_members_as_percent_of_their_mean_size": 57.1}, "rev-vdW-DF2 against r²SCAN+rVV10": {"on_each_member's_sign": {"agree": 2, "disagree": 0}, "on_each_pair's_order": {"agree": 0, "disagree": 1}, "mean_difference": -0.07, "mean_absolute_difference_as_percent_of_the_mean_size": 3.6, "mean_absolute_difference_in_changes_between_members_as_percent_of_their_mean_size": 200.0}, "RPBE against r²SCAN+rVV10": {"on_each_member's_sign": {"agree": 2, "disagree": 0}, "on_each_pair's_order": {"agree": 1, "disagree": 0}, "mean_difference": -0.075, "mean_absolute_difference_as_percent_of_the_mean_size": 2.0, "mean_absolute_difference_in_changes_between_members_as_percent_of_their_mean_size": 7.1}}}, {"quantity": "the reaction energy, in eV", "methods_and_checks": ["Plane-wave PAW DFT on slabs in the DFT code, with no zero-point terms. A learned potential proposed the structures, r²SCAN+rVV10 converged them, and any other method is a single point on those. This sort of step missed our check against measurements. Against 6 measured barriers to the desorption of H₂ from Si, Ge and diamond, and of HCl and HBr from Ge, with zero-point terms added and the lowest of our mechanisms for each, r²SCAN+rVV10 was off by 0.33 eV on average (15% of their mean size), and too high in 4. On the same structures the error was 0.34 eV (15%) in HSE06-D3(BJ), 0.43 eV (19%) in rev-vdW-DF2, 0.49 eV (21%) in RPBE. Of 8 differences over 0.3 eV between those cases, r²SCAN+rVV10 had the right sign in 8, and was off by 0.63 eV (39%) on average. Most of the references rest on desorption peaks with an assumed prefactor, and are uncertain by about 15%. The largest misses, on diamond, are each for one mechanism. RPBE has no dispersion term, so can put a state that dispersion binds, as it does a large adsorbed molecule, far too high. The methods' agreement is therefore also counted without it."], "members": [{"member": "GaN, at an adatom and the nearest rest atom (N–CH₃ and Ga–H)", "note": "Its own record lists a doubt.", "r²SCAN+rVV10": 1.94, "HSE06-D3(BJ)": 2.05, "rev-vdW-DF2": 1.83, "RPBE": 1.36}, {"member": "InN, at an adatom and the nearest rest atom (N–CH₃ and In–H)", "note": "Its own record lists a doubt.", "r²SCAN+rVV10": 1.51, "HSE06-D3(BJ)": 1.73, "rev-vdW-DF2": 1.34, "RPBE": 0.92}], "agreement": {"margin": 0.03, "all methods but RPBE": {"on_each_member's_sign": {"agree": 2, "disagree": 0}, "on_each_pair's_order": {"agree": 1, "disagree": 0}}, "all methods": {"on_each_member's_sign": {"agree": 2, "disagree": 0}, "on_each_pair's_order": {"agree": 1, "disagree": 0}}, "HSE06-D3(BJ) against r²SCAN+rVV10": {"on_each_member's_sign": {"agree": 2, "disagree": 0}, "on_each_pair's_order": {"agree": 1, "disagree": 0}, "mean_difference": 0.165, "mean_absolute_difference_as_percent_of_the_mean_size": 9.6, "mean_absolute_difference_in_changes_between_members_as_percent_of_their_mean_size": 25.6}, "rev-vdW-DF2 against r²SCAN+rVV10": {"on_each_member's_sign": {"agree": 2, "disagree": 0}, "on_each_pair's_order": {"agree": 1, "disagree": 0}, "mean_difference": -0.14, "mean_absolute_difference_as_percent_of_the_mean_size": 8.1, "mean_absolute_difference_in_changes_between_members_as_percent_of_their_mean_size": 14.0}, "RPBE against r²SCAN+rVV10": {"on_each_member's_sign": {"agree": 2, "disagree": 0}, "on_each_pair's_order": {"agree": 1, "disagree": 0}, "mean_difference": -0.585, "mean_absolute_difference_as_percent_of_the_mean_size": 33.9, "mean_absolute_difference_in_changes_between_members_as_percent_of_their_mean_size": 2.3}}}]}